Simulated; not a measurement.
{"formula": "C11H18CdO10", "space_group": "P-1", "property": "Bader charges", "method": {"name": "r²SCAN+rVV10, with Bader's analysis of the density", "program": "our DFT code", "known_error": "In our tests on over 100 crystals, our DFT code's and VASP's mean charges of an element differed by 0.01 e in the median, and by about 0.3 e at most, in perchlorates, where our DFT code's match a calculation with all the electrons."}, "notes": ["Sites are numbered by element in the order of the structure's list, and are given only where an element's atoms differ by 0.05 e or more.", "A Bader charge is not an oxidation state: in a salt it's usually smaller, and in an alloy it also counts how the atoms share the space.", "Our own script averages the atoms' charges, and gives any maximum of the density on a bond between two like atoms of a non-metal or metalloid to those atoms.", "The remaining notes are on the crystal's structure and ground state.", "The gap in r²SCAN+rVV10 is typically 20 to 30% too narrow, by our tests."], "structure": {"cell": {"a": 7.279, "b": 8.58, "c": 11.464, "alpha": 86.57, "beta": 86.63, "gamma": 88.56}, "sites": [["Cd", "2i", 0.2523, 0.2492, 0.4831], ["H", "2i", 0.0797, 0.715, 0.6478], ["H", "2i", 0.0483, 0.8935, 0.6134], ["H", "2i", 0.0301, 0.8144, 0.131], ["H", "2i", 0.0906, 0.3306, 0.1688], ["H", "2i", 0.1313, 0.5897, 0.9769], ["H", "2i", 0.2194, 0.5558, 0.5464], ["H", "2i", 0.2064, 0.4642, 0.7208], ["H", "2i", 0.1356, 0.5796, 0.4225], ["H", "2i", 0.2242, 0.8432, 0.2147], ["H", "2i", 0.2405, 0.9075, 0.0018], ["H", "2i", 0.2709, 0.5702, 0.0976], ["H", "2i", 0.2765, 0.8641, 0.7986], ["H", "2i", 0.3577, 0.5996, 0.7077], ["H", "2i", 0.3727, 0.5829, 0.953], ["H", "2i", 0.42, 0.3471, 0.8435], ["H", "2i", 0.4171, 0.661, 0.4179], ["H", "2i", 0.4733, 0.8309, 0.8832], ["H", "2i", 0.4693, 0.8329, 0.3709], ["C", "2i", 0.0343, 0.1757, 0.687], ["C", "2i", 0.0793, 0.8762, 0.2038], ["C", "2i", 0.1544, 0.1123, 0.0934], ["C", "2i", 0.1584, 0.2743, 0.0953], ["C", "2i", 0.2435, 0.0332, 0.0025], ["C", "2i", 0.2532, 0.3612, 1.0056], ["C", "2i", 0.2581, 0.5354, 0.0084], ["C", "2i", 0.3369, 0.122, 0.913], ["C", "2i", 0.3424, 0.2843, 0.9142], ["C", "2i", 0.4192, 0.8978, 0.8078], ["C", "2i", 0.4649, 0.1431, 0.2999], ["O", "2i", 0.0219, 0.7875, 0.5913], ["O", "2i", 0.0343, 0.3203, 0.6593], ["O", "2i", 0.0582, 0.0397, 0.1853], ["O", "2i", 0.1253, 0.0769, 0.6293], ["O", "2i", 0.2279, 0.5739, 0.7014], ["O", "2i", 0.2362, 0.5275, 0.4644], ["O", "2i", 0.3891, 0.0397, 0.3665], ["O", "2i", 0.4293, 0.06, 0.82], ["O", "2i", 0.4482, 0.2878, 0.3175], ["O", "2i", 0.4802, 0.2722, 0.6098]], "relaxed_in": "r²SCAN+rVV10", "starting_structure": "a measured one from the Crystallography Open Database"}, "values": {"mean_charges_e": {"Cd": 1.41, "H": 0.32, "C": 0.48, "O": -1.24}, "charges_of_unlike_sites_e": {"H1": 0.64, "H2": 0.65, "H3": 0.07, "H4": 0.06, "H5": 0.04, "H6": 0.63, "H7": 0.63, "H8": 0.64, "H9": 0.08, "H10": 0.06, "H11": 0.02, "H12": 0.09, "H13": 0.64, "H14": 0.02, "H15": 0.06, "H16": 0.63, "H17": 0.07, "H18": 0.64, "C1": 1.74, "C2": 0.48, "C3": 0.5, "C4": -0.02, "C5": -0.02, "C6": -0.01, "C7": -0.02, "C8": 0.51, "C9": -0.03, "C10": 0.47, "C11": 1.72, "O1": -1.26, "O2": -1.29, "O3": -1.17, "O4": -1.24, "O5": -1.26, "O6": -1.24, "O7": -1.25, "O8": -1.17, "O9": -1.26, "O10": -1.24}, "mean_basin_volumes_Å3": {"Cd": 15.0, "H": 4.3, "C": 8.3, "O": 16.4}}, "ground_state": {"method": "r²SCAN+rVV10", "program": "our DFT code", "energy_above_hull_meV_per_atom": 139, "magnetic_order": "none"}, "notes_on_the_results": {"notes": ["The basins leave out 2% of the cell, where the density is under 0.001 electrons per bohr³.", "The remaining notes are on the crystal's structure and ground state.", "Its volume ends 6% smaller than in the measured structure from which it began. The calculation leaves out thermal and zero-point expansion."]}, "run_times": {"this_property": ["Our DFT code, r²SCAN+rVV10 single point with Bader charges (80 atoms, 60 k-points): 60 s on 16 vCPUs (AMD EPYC)."]}}